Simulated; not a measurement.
{"material": "amorphous Ga₃₀Ge₂₅Se₃₃Te₁₂", "nominal_atomic_percent": {"Ga": 30.0, "Ge": 25.0, "Se": 33.0, "Te": 12.0}, "how_its_cells_were_made": "A learned potential (a NEP) cooled 6 melts of about 100 atoms (starting temperature 1200 K) at 0.7 K/ps, under 0.3 GPa, and another, PET-MAD, annealed them. VASP, in r²SCAN+rVV10 without spin, then relaxed each glass's atoms and volume at 0 K. The melts were cooled under a load, which was chosen to bring six trial glasses near their measured densities. So fast a quench leaves more disorder than a real glass has, and the composition may really crystallise or unmix.", "cell": "Number 4 of 6. One cell's values scatter about the glass's.", "atoms_in_the_cell": {"Ga": 30, "Ge": 25, "Se": 33, "Te": 12}, "structure": {"method": "A learned potential's quench, last relaxed in r²SCAN+rVV10 by our DFT code.", "cubic_cell_side_angstrom": 13.718, "positions_angstrom": {"Ga": [[6.65, 8.86, 9.74], [11.52, 12.57, 12.46], [8.92, 4.98, 2.04], [1.68, 11.57, 4.54], [0.13, 9.6, 13.02], [1.29, 0.32, 12.41], [1.0, 7.75, 4.78], [7.83, 10.53, 4.82], [12.08, 2.24, 11.65], [10.07, 9.56, 11.73], [1.31, 8.22, 0.99], [2.88, 0.28, 7.13], [12.53, 5.84, 2.43], [6.38, 1.8, 6.73], [11.99, 13.3, 4.19], [2.71, 2.71, 3.71], [0.91, 2.33, 9.09], [11.94, 10.25, 5.19], [11.15, 5.55, 12.61], [8.82, 1.18, 3.05], [4.32, 11.36, 2.03], [9.4, 3.84, 8.27], [10.17, 6.87, 5.32], [9.25, 0.27, 9.96], [5.74, 12.74, 8.93], [6.76, 7.88, 13.07], [11.58, 8.08, 9.43], [4.73, 0.75, 12.56], [11.42, 3.09, 4.48], [4.79, 3.12, 9.59]], "Ge": [[8.75, 12.5, 6.11], [8.3, 1.14, 5.43], [10.34, 6.73, 7.77], [3.6, 5.3, 13.15], [6.08, 7.07, 4.87], [3.4, 9.06, 2.11], [4.69, 3.5, 7.16], [4.45, 5.73, 6.12], [1.98, 0.29, 9.99], [3.62, 4.87, 10.7], [1.35, 11.5, 9.9], [12.63, 12.1, 10.34], [5.23, 7.38, 2.56], [2.7, 2.48, 6.22], [4.95, 5.11, 1.53], [7.5, 12.19, 0.99], [13.52, 5.8, 12.02], [1.36, 5.92, 0.15], [6.61, 2.25, 13.44], [5.18, 6.8, 10.16], [4.43, 0.75, 10.15], [7.11, 4.55, 0.47], [1.46, 1.08, 2.22], [6.36, 9.17, 6.17], [4.11, 9.92, 7.16]], "Se": [[10.08, 7.23, 11.19], [8.21, 12.28, 8.58], [10.16, 2.31, 6.41], [8.12, 5.79, 8.17], [11.45, 10.33, 13.56], [3.13, 13.11, 3.38], [10.14, 3.44, 12.19], [7.39, 5.74, 12.16], [1.61, 11.53, 12.57], [12.79, 0.72, 13.44], [5.0, 3.49, 3.29], [7.27, 8.27, 1.62], [10.31, 2.95, 2.32], [2.82, 9.4, 4.48], [4.84, 10.51, 9.54], [0.24, 4.23, 1.45], [6.44, 11.82, 3.26], [11.21, 12.33, 6.37], [11.57, 4.75, 8.58], [2.84, 1.73, 0.02], [5.17, 13.23, 6.59], [10.58, 6.53, 1.12], [13.29, 11.36, 3.38], [13.25, 1.54, 4.52], [12.14, 5.37, 4.76], [7.63, 9.83, 11.82], [0.87, 3.68, 7.22], [8.06, 9.0, 7.84], [13.37, 8.08, 2.78], [6.87, 0.91, 1.64], [9.22, 13.33, 12.24], [10.9, 10.48, 9.57], [0.42, 3.52, 11.22]], "Te": [[9.97, 9.14, 3.87], [5.12, 11.96, 13.32], [10.2, 12.82, 2.41], [2.45, 5.65, 4.35], [1.04, 12.25, 6.92], [13.31, 8.66, 6.74], [3.44, 7.36, 7.98], [0.27, 7.96, 10.57], [11.8, 0.8, 9.33], [4.13, 7.96, 12.51], [7.61, 2.24, 9.39], [8.1, 5.35, 4.56]]}}, "density": {"method": "The volume that VASP's r²SCAN+rVV10 gave after the learned potential's quench.", "known_error": "It was about 4% under the measured density in 32 chalcogenide glasses and films.", "g_per_cm3": 5.17}, "thermal_conductivity": {"method": "Calculated by the harmonic theory of Allen and Feldman, in r²SCAN+rVV10 without spin, by our plane-wave PAW DFT code. That relaxed the cell's atoms again at its volume, to 0.003 eV/Å, and found its force constants by perturbation theory, at 420 eV and Γ. They were interpolated to 4×4×4 wavevectors. The long-ranged forces of the Born charges are left out in this cell, where the filled and empty levels at that k-point, which may be a defect's, lie within 0.5 eV, and the levels there are smeared by 0.05 eV. A mode's diffusivity sums its couplings to the others by the heat flux, and we gave that sum's delta function a Gaussian's standard deviation of 0.46 meV, which is four spacings of the lower half of the modes. The modes have Bose–Einstein statistics, and the structure is frozen at every temperature. Anharmonicity, the long free paths of sound waves, any electrons' heat and a film's interfaces are left out.", "known_error": "It usually reads low, and it failed its check on changes. For about 35 chalcogenide glasses and films at room temperature, it gave a median of about 0.75 of the measured value, and 0.6 to 1.15 for eight in ten. Most bulk selenides read about 0.7, as did Ge₂Sb₂Te₅, the best-measured film, while one laboratory's films and two Te-rich glasses mostly read high. It followed the changes among bulk Ge–Ga–Se glasses, but among like tellurides it did worse than assuming none. Other temperatures are unchecked, and many such glasses soften or crystallise below 600 K.", "at_300_k_w_per_m_k": 0.225, "along_x_y_and_z_at_300_k_w_per_m_k": [0.219, 0.246, 0.21], "by_temperature_w_per_m_k": {"100 K": 0.197, "150 K": 0.213, "200 K": 0.22, "250 K": 0.223, "300 K": 0.225, "400 K": 0.227, "500 K": 0.228, "600 K": 0.229}}, "run_times": ["r²SCAN+rVV10 relaxation, perturbation theory and Allen–Feldman sums in our DFT code (100 atoms): 2,632 s on 16 vCPUs (AMD EPYC)."]}